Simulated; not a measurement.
{"formula": "RbHgPaCl6", "space_group": "P-31c", "property": "electric field gradients and quadrupole couplings", "method": {"name": "r²SCAN+rVV10", "program": "dft", "known_error": "These runs use's own PAW data, which differ from the ground state's."}, "notes": ["The gradients are for atoms at rest. Vzz is the tensor's principal value of largest size. A coupling is the size of eQVzz/h, for the isotope's tabulated quadrupole moment Q (Stone, IAEA, INDC(NDS)-0833, 2021).", "Spin–orbit coupling is left out, which can move the gradients at and beside Hg and Pa. In our tests it moved some heavy elements' by next to nothing, and Bi's in Bi₂Se₃ by over half.", "We haven't compared a gradient at Hg with measurement, so the known error doesn't cover it.", "The remaining notes are on the crystal's structure and ground state.", "Few compounds of Pa have been made, so a missing competing phase is likelier than usual.", "Where empty 5f levels set the gap, that in r²SCAN+rVV10 can be far narrower than a hybrid functional's, and we haven't tested it against measurement.", "With spin–orbit coupling a gap in r²SCAN+rVV10 is usually too narrow, so it needn't be nearer the real one than the gap without."], "caution": "The crystal's structure or ground state is in some doubt; see the notes after the results.", "values": {"sites": {"Rb": {"Vzz_1e21_V_per_m2": 1.98, "asymmetry": 0.0, "isotope": "87Rb", "quadrupole_coupling_size_MHz": 6.38, "highest_NQR_line_MHz": 3.19}, "Hg": {"Vzz_1e21_V_per_m2": 2.36, "asymmetry": 0.0, "Vzz_axis": "along c", "isotope": "201Hg", "quadrupole_coupling_size_MHz": 22.1, "highest_NQR_line_MHz": 11.0}, "Pa": {"Vzz_1e21_V_per_m2": 7.47, "asymmetry": 0.0}, "Cl": {"Vzz_1e21_V_per_m2": 3.63, "asymmetry": 0.37, "isotope": "35Cl", "quadrupole_coupling_size_MHz": 7.16, "highest_NQR_line_MHz": 3.66}}}, "structure": {"cell": {"a": 8.226, "c": 11.105}, "sites": [["Rb", "2c", "1/3", "2/3", 0.25], ["Hg", "2b", 0, 0, 0], ["Pa", "2d", "2/3", "1/3", 0.25], ["Cl", "12i", 0.0746, 0.4143, 0.6193]], "relaxed_in": "r²SCAN+rVV10", "starting_structure": "a calculated one from the Alexandria database"}, "ground_state": {"method": "r²SCAN+rVV10", "program": "dft", "energy_above_hull_meV_per_atom": 105, "magnetic_order": "none"}, "notes_on_the_results": {"notes": ["The remaining notes are on the crystal's structure and ground state.", "The crystal's relaxation moved far from the starting structure.", "The crystal's strongest bonds, judged by their lengths, formed layers before its relaxation, and now form a three-dimensional network."]}, "run_times": {"this_property": ["r²SCAN+rVV10 single point with electric field gradients (18 atoms, 81 k-points): 26 s on 4 vCPUs (Intel Xeon)."]}}